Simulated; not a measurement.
{"formula": "ZrRuAs", "space_group": "P-62m", "property": "vacancy", "of": {"defect": "As vacancy", "site": ["As", "1a", 0, 0, 0], "charge": 0}, "method": {"name": "r²SCAN supercell, relaxed in a fixed cell", "program": "dft", "known_error": "In 25 pure metals the vacancy's energy was 0.3 eV from the measured one on average and up to 1.1 eV off; no alloy or metallic compound was checked, and of magnetic compounds only two oxides, whose O vacancies were 0.3 and 0.9 eV too high."}, "notes": ["It is in a supercell of 54 atoms that repeats every 10.3 Å.", "In the compound the chemical potential of As is at most its element's, and wherever it is lower, the vacancy costs less by as much.", "An element's sites are numbered in the order in which the structure lists them."], "caution": "The crystal's structure or ground state is in some doubt; see the notes after the results.", "values": {"formation_energy_with_its_atom_put_in_its_element_eV": 1.9, "the_same_with_no_atom_moved_eV": 2.87, "element_as": "black As (space group Cmce, not its usual form)", "change_of_net_moment_muB": 0.0}, "structure": {"cell": {"a": 6.59, "c": 3.926}, "sites": [["Zr", "3f", 0.4182, 0, 0], ["Ru", "3g", 0.7559, 0, 0.5], ["As", "1a", 0, 0, 0], ["As", "2d", "1/3", "2/3", 0.5]], "relaxed_in": "r²SCAN", "starting_structure": "a calculated one from the Materials Project"}, "ground_state": {"method": "r²SCAN", "program": "dft", "energy_above_hull_meV_per_atom": 7, "magnetic_order": "none"}, "notes_on_the_results": {"notes": ["Of the sites that DFT relaxed, the cheapest is As1.", "Relaxing moves the nearest atoms: 6 Ru by 0.05 Å outwards; 3 Zr by 0.51 Å inwards.", "A learned potential (PET-OMat) gave DFT its first guess, and found no other low minimum by pushing the atoms around this vacancy. From the undistorted crystal, DFT reached the same energy. A further site was relaxed only with that potential, which puts As2 higher, though it can misrank them.", "The remaining notes are on the crystal's structure and ground state.", "The crystal lies 7 meV per atom above another structure of this formula, one built by analogy with a form of ZrRuP, in space group Pnma."]}, "run_times": {"this_property": ["The learned potential PET-OMat, relaxations of a supercell with a vacancy (53 atoms, 2 defect positions): 31 s on 16 vCPUs (AMD EPYC).", "r²SCAN relaxation in a fixed cell, 3 runs (3×3×3 k-mesh): from 35 s (54 atoms, 5 steps) to 47 s (53 atoms, 7 steps) on 16 vCPUs (AMD EPYC), summing to 2.0 min.", "r²SCAN single point, 8 runs: from 27 s (53 atoms, 3×3×3 k-mesh) to 1.9 min (54 atoms, 175 k-points) on 16 vCPUs, summing to 7.8 min.", "r²SCAN single point (9 atoms, 162 k-points): 12 s on 4 vCPUs (AMD EPYC).", "Together these used 2.8 vCPU-hours.", "Its runs, timed or not, include those on the perfect crystal, but not any shared ones behind its element's energy."]}}